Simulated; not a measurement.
{"formula": "Sc8Se3S4", "space_group": "C2/m", "property": "relaxed structure and formation energy", "method": {"name": "r²SCAN", "program": "dft", "known_error": "On compounds other than oxides and halides in our tests, it missed measured formation enthalpies by 0.06 eV per atom and volumes by 1.6% on average. Its competing phases and elements may have used any of our builds. Put on one zero, their energies agreed within 0.13 meV per atom in nine of ten, but about one magnetic run in fifty ended in another state."}, "notes": ["A learned potential took the relaxation's first steps, and DFT finished it. No distortion of lower symmetry was looked for, except any that an order of spins or orbitals brings, so the crystal may be unstable against one.", "The hull is built from a list of measured and predicted phases of these elements, in the same method. Most of those were relaxed by a learned potential and then loosely by DFT, which in a few left the potential's cell as it was.", "In our tests the cohesive energies of 22 transition metals missed by 0.4 eV per atom on average, and a compound carries its elements' errors in proportion.", "The states at the Fermi level are averaged over about 0.1 eV.", "A label such as Sc1 counts that element's sites, in the structure's order.", "The formation energy is relative to hcp Sc (ferromagnetic in r²SCAN, unlike the real metal; the moments lower that metal by about 40 meV per Sc atom), trigonal Se and orthorhombic S₈.", "Our list of phases has no other structure of this formula, so none was compared."], "values": {"formation_energy_eV_per_atom": -1.826, "energy_above_hull_meV_per_atom": 71, "cohesive_energy_eV_per_atom": 5.27, "band_gap_eV": 0.0, "states_at_fermi_level_per_eV_per_atom": 0.45, "unenhanced_sommerfeld_coefficient_mJ_per_K2_per_mol_of_atoms": 1.07, "density_g_per_cm3": 4.07, "volume_Å3_per_atom": 19.7, "magnetic_order": "none", "dimensions_of_bonding": 3, "is_polar": false, "nearest_neighbours_Å": {"Sc–S": 2.5, "Sc–Se": 2.64}, "neighbours": {"Sc1": "3 S (1 at 2.50 and 2 at 2.64 Å), 3 Se (2 at 2.65 and 1 at 2.80 Å) and 4 Sc (2 at 3.56 and 2 at 3.57 Å) [ScS₃Se₃ octahedron, angles 87 to 93°]", "Sc2": "3 S (1 at 2.55 and 2 at 2.64 Å), 2 Se at 2.64 Å and 4 Sc (2 at 3.61 and 2 at 3.62 Å) [ScS₃Se₂ square pyramid]", "Sc3": "4 S (1 at 2.55, 1 at 2.57 and 2 at 2.65 Å), 1 Se at 2.74 Å and 7 Sc at 3.47 to 3.77 Å", "Sc4": "2 S at 2.54 and 2.55 Å, 3 Se (2 at 2.65 and 1 at 2.75 Å) and 7 Sc at 3.47 to 3.77 Å", "Se1": "6 Sc (2 at 2.74, 2 at 2.75 and 2 at 2.80 Å)", "Se2": "6 Sc (2 at 2.64 and 4 at 2.65 Å)", "S1": "6 Sc (2 at 2.50, 2 at 2.54 and 2 at 2.55 Å)", "S2": "6 Sc (4 at 2.55 and 2 at 2.57 Å)", "S3": "6 Sc (4 at 2.64 and 2 at 2.65 Å)"}, "lowest_mixture_of_other_formulas": [{"formula": "Sc2SeS", "space_group": "P6_3/mmc", "share_of_atoms": 0.8, "formation_energy_eV_per_atom": -2.017, "structure_is_by_analogy": true}, {"formula": "ScS", "space_group": "P6_3/mmc", "share_of_atoms": 0.133, "formation_energy_eV_per_atom": -2.123, "structure_is_by_analogy": true}, {"formula": "Sc", "share_of_atoms": 0.067}], "energy_above_that_mixture_meV_per_atom": 71}, "structure": {"cell": {"a": 10.561, "b": 10.59, "c": 7.475, "beta": 135.01}, "sites": [["Sc", "4g", 0, 0.2639, 0], ["Sc", "4h", 0, 0.2592, 0.5], ["Sc", "4i", 0.266, 0, 0.0139], ["Sc", "4i", 0.2687, 0, 0.5204], ["Se", "2a", 0, 0, 0], ["Se", "4f", 0.25, 0.25, 0.5], ["S", "2b", 0, 0.5, 0], ["S", "2d", 0, 0.5, 0.5], ["S", "4e", 0.25, 0.25, 0]], "relaxed_in": "r²SCAN", "before_relaxation": {"source": "a calculated one from the Alexandria database", "space_group": "C2/m", "cell": {"a": 10.594, "b": 10.616, "c": 7.488, "beta": 134.92}, "sites": [["Sc", "4g", 0, 0.2636, 0], ["Sc", "4h", 0, 0.2599, 0.5], ["Sc", "4i", 0.2674, 0, 0.0173], ["Sc", "4i", 0.27, 0, 0.5196], ["Se", "2a", 0, 0, 0], ["Se", "4f", 0.25, 0.25, 0.5], ["S", "2b", 0, 0.5, 0], ["S", "2d", 0, 0.5, 0.5], ["S", "4e", 0.25, 0.25, 0]]}}, "notes_on_the_results": {"notes": ["Through its 1 to 3 Se and 2 to 4 S, each Sc shares edges with 8 to 12 Sc, and corners with 6 to 9 Sc (Sc–S/Se–Sc 93 to 180°).", "No lower state came from starting with parallel spins."]}, "run_times": {"relaxation_and_ground_state": ["The learned potential PET-MAD, first guess at the structure, which DFT may not use (15 atoms): 21 s on 4 vCPUs (AMD EPYC).", "r²SCAN single point, 2 runs (15 atoms): 15 s (5×5×5 k-mesh, light settings) and 18 s (3×3×3 k-mesh, spin-polarised) on 4 vCPUs (AMD EPYC).", "r²SCAN single point, 3 runs (15 atoms): from 11 s (5×5×5 k-mesh, spin-polarised, light settings) to 21 s (300 k-points) on 16 vCPUs (AMD EPYC), summing to 50 s.", "r²SCAN relaxation (15 atoms, 5×5×5 k-mesh, 6 steps): 17 s on 16 vCPUs (AMD EPYC).", "r²SCAN single point with band energies (15 atoms, 144 k-points, bands at 239 k-points): 27 s on 16 vCPUs (AMD EPYC).", "Together these used 29 vCPU-minutes."]}}